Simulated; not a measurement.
{"material": "amorphous Zn₄₉Ga₂₃Sn₂₁In₇ oxide", "family": "amorphous oxide semiconductors", "design": {"base": "Zn", "second": "Sn", "second_percent": 21, "third": "Ga", "third_percent": 23, "fourth": "In", "fourth_percent": 7}, "nominal_atomic_percent": {"Ga": 9.75, "In": 2.97, "O": 57.63, "Sn": 8.9, "Zn": 20.76}, "method": "One cell of this glass, which learned potentials quenched from the melt and DFT then relaxed. One cell's values scatter about the glass's. Springs kept the hot anions from pairing. So fast a quench leaves more disorder than a real glass has, and the composition may really crystallise or unmix. VASP then calculated the cells in r²SCAN+rVV10 at one k-point, without spin. A cell counts as relaxed if no force is over 0.15 eV/Å. A learned potential proposes how the ions follow a strain or a field, and directions in which it slides are pinned. That can leave one cell's modulus a fifth too high. The moduli are Voigt's averages, an upper bound. Neighbours are counted within 1.32 times the cation's usual distance to its three nearest anions, and their means are over the cations. The mean bond length averages each kind of bond's median. The formation energy is from the elements' crystals and molecules, whose runs had their own cutoff and k-meshes, with no correction. The electrons' responses are plain r²SCAN's. ε∞ is from our DFT code, by perturbation theory on a 3×3×3 mesh, with the cells as VASP had relaxed them. The ions' part of κ is VASP's, with Born charges from a finite field at one k-point. The spectrum is VASP's, of independent electrons on a 3×3×3 mesh, with the empty bands raised by HSE06's shift. Tauc's line is fitted where α is 30,000 to 200,000 per cm, and no gap is given where it ends well below the cells' lowest transitions. The index is at 633 nm, from our DFT code's ε∞, with that spectrum's dispersion.", "check_against_measurements": {"summary": "Against measurements on dense films and bulk glasses of oxides and oxynitrides, this method's mean error, and its root-mean-square error in a change, were: density 1% low and 5% (45 cases); Young's modulus 18% low and 21% (29 cases); index 1% high and 3% (34 cases); dielectric constant κ 3% low and 37% (76 cases); Tauc gap 13% low and 23% (31 cases, and 1 with no value). Over amorphous materials of all sorts, they were 1% high and 2% for 50 bond lengths, and 1% high and 13% for 53 coordination numbers. No formation energy or thermal conductivity was compared. Those cases had ε∞ from VASP's finite field at one k-point, so the index and κ with our DFT code's ε∞ haven't been compared with measurements.", "properties": {"density": {"bar": "met", "least_change_taken_as_resolved": "12%"}, "Young's modulus": {"bar": "missed, with an error in a change of 21% (23% among films), against a bar of 11% and 64% for predicting no change", "least_change_taken_as_resolved": "26%"}, "refractive index": {"bar": "missed, with an error in a change of 4.1% among films, against a bar of 3.5% and 19% for predicting no change", "least_change_taken_as_resolved": "7%"}, "dielectric constant κ": {"bar": "missed, with an error in a change of 37% (45% among films), against a bar of 15% and 90% for predicting no change", "least_change_taken_as_resolved": "57%"}, "mean bond length": {"bar": "missed, with an error in a change of 2.7% among films, against a bar of 2% and 22% for predicting no change", "least_change_taken_as_resolved": "4%"}, "mean coordination number": {"bar": "missed, with an error in a change of 13% (15% among films), against a bar of 10% and 69% for predicting no change", "least_change_taken_as_resolved": "17%"}}}, "atoms_in_the_cell": {"Ga": 10, "In": 4, "O": 57, "Sn": 8, "Zn": 20}, "density_g_per_cm3": 6.11, "youngs_modulus_gpa": 125.671, "mean_coordination": 5.0, "mean_bond_length_angstrom": 2.018, "formation_energy_ev_per_atom": -1.774, "static_dielectric_constant": 15.151, "refractive_index": 2.091, "bulk_modulus_gpa": 123.55, "shear_modulus_gpa": 47.228, "electronic_dielectric_constant": 4.17, "hse06_gap_between_levels_at_gamma_ev": 2.369, "failures": [], "structure_from_the_learned_potential": {"cubic_cell_side_angstrom": 10.569, "positions_angstrom": {"Ga": [[0.957, 5.548, 9.052], [5.696, 8.205, 5.154], [0.251, 4.152, 6.022], [1.873, 9.939, 1.35], [1.737, 3.785, 1.134], [6.522, 6.008, 8.835], [9.061, 1.933, 5.744], [5.697, 10.433, 7.36], [6.403, 2.745, 8.425], [4.697, 3.239, 2.042]], "In": [[0.641, 7.277, 0.996], [3.783, 4.442, 7.2], [8.753, 7.941, 8.943], [9.624, 10.515, 1.124]], "O": [[3.655, 6.009, 3.171], [9.739, 1.597, 7.52], [4.903, 0.042, 9.027], [7.007, 6.912, 2.386], [3.621, 3.356, 5.396], [10.408, 4.001, 9.422], [8.807, 9.034, 2.428], [2.86, 3.319, 2.522], [5.133, 6.045, 7.751], [0.27, 5.686, 7.24], [0.71, 0.252, 2.496], [9.408, 0.15, 5.083], [6.086, 3.784, 6.464], [4.52, 2.821, 8.415], [2.778, 5.547, 8.744], [8.082, 1.148, 2.056], [2.108, 0.772, 8.434], [7.957, 6.32, 7.569], [7.305, 9.395, 7.665], [10.038, 1.374, 10.148], [4.505, 8.999, 3.94], [9.813, 7.796, 5.277], [2.015, 0.777, 4.835], [4.634, 0.836, 6.076], [1.533, 3.229, 7.158], [1.79, 8.208, 7.597], [2.3, 8.236, 1.808], [4.009, 7.664, 9.777], [7.457, 1.791, 9.757], [8.306, 9.622, 10.254], [7.478, 1.956, 4.648], [0.638, 9.36, 0.074], [3.014, 6.306, 6.156], [6.008, 6.418, 5.097], [5.91, 9.783, 1.209], [1.762, 5.51, 0.508], [8.905, 3.871, 6.514], [4.703, 8.805, 6.673], [9.821, 9.489, 7.966], [3.378, 0.126, 0.752], [7.356, 8.858, 4.68], [10.064, 6.506, 2.468], [5.085, 4.941, 1.02], [7.006, 1.33, 7.309], [7.24, 6.975, 10.198], [7.144, 4.303, 9.142], [10.329, 6.809, 9.723], [1.829, 8.58, 4.786], [8.28, 4.102, 1.592], [10.416, 2.81, 4.73], [4.94, 1.571, 3.236], [0.227, 3.228, 1.992], [2.14, 2.741, 10.213], [8.496, 5.417, 4.287], [5.059, 2.202, 0.555], [0.958, 5.282, 4.679], [5.875, 3.879, 3.442]], "Sn": [[8.443, 0.416, 8.636], [5.461, 2.421, 4.995], [8.632, 7.366, 3.599], [7.397, 5.208, 5.907], [3.606, 7.382, 7.819], [0.702, 2.236, 8.76], [3.71, 1.511, 9.774], [1.078, 7.049, 5.912]], "Zn": [[9.3, 2.979, 0.475], [4.782, 10.399, 2.617], [5.527, 5.863, 3.189], [1.067, 9.606, 8.698], [7.026, 5.387, 0.982], [9.993, 4.649, 3.112], [7.633, 2.93, 2.937], [1.179, 2.023, 3.428], [3.359, 9.958, 5.27], [0.547, 10.046, 4.451], [2.79, 4.671, 4.146], [8.932, 4.596, 8.347], [7.996, 10.551, 3.675], [3.699, 5.923, 0.13], [8.753, 9.2, 6.206], [3.013, 7.699, 3.486], [7.265, 8.434, 1.124], [6.604, 1.005, 0.726], [2.622, 1.785, 6.325], [4.633, 9.271, 10.447]]}}, "structure_relaxed_by_dft": {"cubic_cell_side_angstrom": 10.554, "positions_angstrom": {"Ga": [[0.951, 5.544, 9.065], [5.679, 8.194, 5.14], [0.245, 4.137, 6.011], [1.885, 9.924, 1.345], [1.716, 3.781, 1.132], [6.501, 6.006, 8.812], [9.045, 1.924, 5.741], [5.702, 10.41, 7.353], [6.419, 2.761, 8.387], [4.688, 3.237, 2.042]], "In": [[0.619, 7.284, 0.995], [3.749, 4.421, 7.198], [8.722, 7.945, 8.93], [9.62, 10.51, 1.134]], "O": [[3.638, 5.992, 3.157], [9.757, 1.592, 7.505], [4.917, 0.048, 9.023], [7.0, 6.907, 2.389], [3.621, 3.344, 5.39], [10.393, 3.985, 9.419], [8.816, 9.018, 2.422], [2.842, 3.305, 2.528], [5.113, 6.024, 7.722], [0.253, 5.673, 7.247], [0.724, 0.251, 2.499], [9.394, 0.139, 5.077], [6.092, 3.76, 6.468], [4.524, 2.812, 8.395], [2.771, 5.539, 8.742], [8.081, 1.156, 2.046], [2.131, 0.776, 8.407], [7.94, 6.329, 7.543], [7.293, 9.355, 7.663], [10.043, 1.351, 10.122], [4.485, 8.986, 3.927], [9.773, 7.764, 5.291], [2.023, 0.769, 4.846], [4.645, 0.831, 6.068], [1.55, 3.236, 7.151], [1.771, 8.18, 7.592], [2.304, 8.215, 1.797], [3.995, 7.658, 9.761], [7.481, 1.822, 9.742], [8.297, 9.626, 10.245], [7.465, 1.941, 4.636], [0.641, 9.347, 0.068], [2.992, 6.282, 6.141], [6.003, 6.405, 5.085], [5.911, 9.774, 1.215], [1.74, 5.518, 0.514], [8.887, 3.858, 6.513], [4.678, 8.789, 6.666], [9.813, 9.48, 7.953], [3.391, 0.134, 0.747], [7.338, 8.86, 4.667], [10.059, 6.498, 2.476], [5.077, 4.945, 1.026], [7.034, 1.314, 7.295], [7.2, 6.987, 10.181], [7.154, 4.316, 9.138], [10.271, 6.791, 9.721], [1.806, 8.561, 4.784], [8.27, 4.109, 1.582], [10.406, 2.793, 4.716], [4.928, 1.57, 3.225], [0.203, 3.205, 1.974], [2.149, 2.738, 10.197], [8.487, 5.395, 4.274], [5.072, 2.212, 0.544], [0.945, 5.277, 4.67], [5.871, 3.879, 3.45]], "Sn": [[8.461, 0.426, 8.632], [5.453, 2.415, 4.982], [8.621, 7.353, 3.599], [7.386, 5.193, 5.893], [3.591, 7.362, 7.806], [0.715, 2.235, 8.747], [3.722, 1.516, 9.759], [1.055, 7.032, 5.908]], "Zn": [[9.24, 2.965, 0.435], [4.742, 10.386, 2.595], [5.514, 5.856, 3.176], [1.076, 9.598, 8.68], [7.021, 5.393, 0.971], [9.98, 4.633, 3.096], [7.634, 2.936, 2.932], [1.19, 2.022, 3.42], [3.348, 9.927, 5.281], [0.548, 10.044, 4.451], [2.779, 4.663, 4.154], [8.945, 4.646, 8.331], [7.969, 10.546, 3.671], [3.682, 5.936, 0.164], [8.728, 9.186, 6.199], [2.994, 7.681, 3.486], [7.26, 8.427, 1.131], [6.606, 1.005, 0.712], [2.639, 1.763, 6.341], [4.652, 9.248, 10.428]]}}, "run_times": ["r²SCAN response to a field in our DFT code, 4 runs (97 to 99 atoms): 25 to 33 s each on one H100."]}